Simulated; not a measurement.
{"series": "Ions by the loss of Cl from SnCl₄₋ₙIₙ, in the gas", "what_changes": "the number of Cl ligands that I replaces, n", "about": "These values are gathered from the members' own records, and the series may have further members that aren't given here. A pair of members is compared in the methods that have both. The methods disagree on it if two put it in opposite orders, each by more than any stated margin, and it's otherwise too close to tell if one is within that margin. Signs are counted likewise. A percentage is null where the mean size is within the margin. Agreement between methods doesn't show that they're right.", "quantities": [{"quantity": "the threshold at 0 K of dissociative attachment, with the electron on what is lost, in eV", "methods_and_checks": ["A threshold is the least energy that an electron has to bring for the parts at rest, with no barrier or resonance calculated, and a negative one means that the step gives out energy. Single points in PySCF, in a triple-zeta basis with diffuse functions (quadruple zeta for CCSD(T)), on ωB97X-D3(BJ) structures, with a shared spin–orbit shift and, unless the value is vertical, zero-point energy. A member may never have been made. Each ion has the lowest form that any start reached. Other isomers weren't searched for, and may lie lower. Thresholds of attachment aren't checked against measurements."], "members": [{"member": "e⁻ + SnCl4 → SnCl3 + Cl⁻", "ωB97M-V": -0.03, "PBE0-D3(BJ)": -0.04, "r²SCAN-D4": -0.11, "B2GP-PLYP-D3(BJ)": -0.02, "CCSD(T)": 0.07}, {"member": "e⁻ + SnCl3I → SnCl2I + Cl⁻", "ωB97M-V": -0.09, "PBE0-D3(BJ)": -0.11, "r²SCAN-D4": -0.18, "B2GP-PLYP-D3(BJ)": -0.09, "CCSD(T)": -0.01}, {"member": "e⁻ + SnCl2I2 → SnClI2 + Cl⁻", "ωB97M-V": -0.13, "PBE0-D3(BJ)": -0.16, "r²SCAN-D4": -0.23, "B2GP-PLYP-D3(BJ)": -0.14, "CCSD(T)": -0.07}, {"member": "e⁻ + SnClI3 → SnI3 + Cl⁻", "ωB97M-V": -0.17, "PBE0-D3(BJ)": -0.2, "r²SCAN-D4": -0.28, "B2GP-PLYP-D3(BJ)": -0.19, "CCSD(T)": -0.12}], "agreement": {"margin": 0.05, "all methods": {"on_each_member's_sign": {"agree": 2, "disagree": 1, "too_close_to_tell": 1}, "on_each_pair's_order": {"agree": 4, "disagree": 0, "too_close_to_tell": 2}}, "PBE0-D3(BJ) against ωB97M-V": {"on_each_member's_sign": {"agree": 3, "disagree": 0, "too_close_to_tell": 1}, "on_each_pair's_order": {"agree": 4, "disagree": 0, "too_close_to_tell": 2}, "mean_difference": -0.0225, "mean_absolute_difference_as_percent_of_the_mean_size": 21.4, "mean_absolute_difference_in_changes_between_members_as_percent_of_their_mean_size": 15.2}, "r²SCAN-D4 against ωB97M-V": {"on_each_member's_sign": {"agree": 3, "disagree": 0, "too_close_to_tell": 1}, "on_each_pair's_order": {"agree": 4, "disagree": 0, "too_close_to_tell": 2}, "mean_difference": -0.095, "mean_absolute_difference_as_percent_of_the_mean_size": 90.5, "mean_absolute_difference_in_changes_between_members_as_percent_of_their_mean_size": 21.7}, "B2GP-PLYP-D3(BJ) against ωB97M-V": {"on_each_member's_sign": {"agree": 3, "disagree": 0, "too_close_to_tell": 1}, "on_each_pair's_order": {"agree": 4, "disagree": 0, "too_close_to_tell": 2}, "mean_difference": -0.005, "mean_absolute_difference_as_percent_of_the_mean_size": 9.5, "mean_absolute_difference_in_changes_between_members_as_percent_of_their_mean_size": 21.7}, "CCSD(T) against ωB97M-V": {"on_each_member's_sign": {"agree": 2, "disagree": 0, "too_close_to_tell": 2}, "on_each_pair's_order": {"agree": 4, "disagree": 0, "too_close_to_tell": 2}, "mean_difference": 0.0725, "mean_absolute_difference_as_percent_of_the_mean_size": 69.0, "mean_absolute_difference_in_changes_between_members_as_percent_of_their_mean_size": 37.0}}}, {"quantity": "the threshold at 0 K of dissociative ionisation, in eV", "methods_and_checks": ["A threshold is the least energy that an electron has to bring for the parts at rest, with no barrier or resonance calculated, and a negative one means that the step gives out energy. Single points in PySCF, in a triple-zeta basis with diffuse functions (quadruple zeta for CCSD(T)), on ωB97X-D3(BJ) structures, with a shared spin–orbit shift and, unless the value is vertical, zero-point energy. A member may never have been made. Each ion has the lowest form that any start reached. Other isomers weren't searched for, and may lie lower. The check that follows covers only the members that are marked as within it. On 16 measured thresholds of dissociative ionisation (of halomethanes, three hydrides and three carbonyls), ωB97M-V is off by a mean of 0.25 eV (2.1%), which passes the limit of 3% that was set beforehand, as do its trends."], "members": [{"member": "e⁻ + SnCl4 → SnCl3⁺ + Cl + 2 e⁻", "ωB97M-V": 12.23, "PBE0-D3(BJ)": 12.17, "r²SCAN-D4": 12.24, "B2GP-PLYP-D3(BJ)": 12.17, "CCSD(T)": 12.23}, {"member": "e⁻ + SnCl3I → SnCl2I⁺ + Cl + 2 e⁻", "ωB97M-V": 11.8, "PBE0-D3(BJ)": 11.72, "r²SCAN-D4": 11.78, "B2GP-PLYP-D3(BJ)": 11.69, "CCSD(T)": 11.76}, {"member": "e⁻ + SnCl2I2 → SnClI2⁺ + Cl + 2 e⁻", "ωB97M-V": 11.44, "PBE0-D3(BJ)": 11.35, "r²SCAN-D4": 11.39, "B2GP-PLYP-D3(BJ)": 11.29, "CCSD(T)": 11.37}, {"member": "e⁻ + SnClI3 → SnI3⁺ + Cl + 2 e⁻", "ωB97M-V": 11.15, "PBE0-D3(BJ)": 11.03, "r²SCAN-D4": 11.07, "B2GP-PLYP-D3(BJ)": 10.96, "CCSD(T)": 11.04}], "agreement": {"margin": 0.05, "all methods": {"on_each_member's_sign": {"agree": 4, "disagree": 0}, "on_each_pair's_order": {"agree": 6, "disagree": 0}}, "PBE0-D3(BJ) against ωB97M-V": {"on_each_member's_sign": {"agree": 4, "disagree": 0}, "on_each_pair's_order": {"agree": 6, "disagree": 0}, "mean_difference": -0.0875, "mean_absolute_difference_as_percent_of_the_mean_size": 0.8, "mean_absolute_difference_in_changes_between_members_as_percent_of_their_mean_size": 5.3}, "r²SCAN-D4 against ωB97M-V": {"on_each_member's_sign": {"agree": 4, "disagree": 0}, "on_each_pair's_order": {"agree": 6, "disagree": 0}, "mean_difference": -0.035, "mean_absolute_difference_as_percent_of_the_mean_size": 0.3, "mean_absolute_difference_in_changes_between_members_as_percent_of_their_mean_size": 8.3}, "B2GP-PLYP-D3(BJ) against ωB97M-V": {"on_each_member's_sign": {"agree": 4, "disagree": 0}, "on_each_pair's_order": {"agree": 6, "disagree": 0}, "mean_difference": -0.128, "mean_absolute_difference_as_percent_of_the_mean_size": 1.1, "mean_absolute_difference_in_changes_between_members_as_percent_of_their_mean_size": 11.9}, "CCSD(T) against ωB97M-V": {"on_each_member's_sign": {"agree": 4, "disagree": 0}, "on_each_pair's_order": {"agree": 6, "disagree": 0}, "mean_difference": -0.055, "mean_absolute_difference_as_percent_of_the_mean_size": 0.5, "mean_absolute_difference_in_changes_between_members_as_percent_of_their_mean_size": 10.0}}}, {"quantity": "the threshold at 0 K of dissociative attachment, with the electron on what remains, in eV", "methods_and_checks": ["A threshold is the least energy that an electron has to bring for the parts at rest, with no barrier or resonance calculated, and a negative one means that the step gives out energy. Single points in PySCF, in a triple-zeta basis with diffuse functions (quadruple zeta for CCSD(T)), on ωB97X-D3(BJ) structures, with a shared spin–orbit shift and, unless the value is vertical, zero-point energy. A member may never have been made. Each ion has the lowest form that any start reached. Other isomers weren't searched for, and may lie lower. Thresholds of attachment aren't checked against measurements."], "members": [{"member": "e⁻ + SnCl4 → SnCl3⁻ + Cl", "ωB97M-V": -0.53, "PBE0-D3(BJ)": -0.51, "r²SCAN-D4": -0.51, "B2GP-PLYP-D3(BJ)": -0.64, "CCSD(T)": -0.54}, {"member": "e⁻ + SnCl3I → SnCl2I⁻ + Cl", "ωB97M-V": -0.52, "PBE0-D3(BJ)": -0.5, "r²SCAN-D4": -0.5, "B2GP-PLYP-D3(BJ)": -0.6, "CCSD(T)": -0.52}, {"member": "e⁻ + SnCl2I2 → SnClI2⁻ + Cl", "ωB97M-V": -0.5, "PBE0-D3(BJ)": -0.49, "r²SCAN-D4": -0.49, "B2GP-PLYP-D3(BJ)": -0.58, "CCSD(T)": -0.51}, {"member": "e⁻ + SnClI3 → SnI3⁻ + Cl", "ωB97M-V": -0.5, "PBE0-D3(BJ)": -0.48, "r²SCAN-D4": -0.47, "B2GP-PLYP-D3(BJ)": -0.55, "CCSD(T)": -0.51}], "agreement": {"margin": 0.05, "all methods": {"on_each_member's_sign": {"agree": 4, "disagree": 0}, "on_each_pair's_order": {"agree": 0, "disagree": 0, "too_close_to_tell": 6}}, "PBE0-D3(BJ) against ωB97M-V": {"on_each_member's_sign": {"agree": 4, "disagree": 0}, "on_each_pair's_order": {"agree": 0, "disagree": 0, "too_close_to_tell": 6}, "mean_difference": 0.0175, "mean_absolute_difference_as_percent_of_the_mean_size": 3.4, "mean_absolute_difference_in_changes_between_members_as_percent_of_their_mean_size": null}, "r²SCAN-D4 against ωB97M-V": {"on_each_member's_sign": {"agree": 4, "disagree": 0}, "on_each_pair's_order": {"agree": 0, "disagree": 0, "too_close_to_tell": 6}, "mean_difference": 0.02, "mean_absolute_difference_as_percent_of_the_mean_size": 3.9, "mean_absolute_difference_in_changes_between_members_as_percent_of_their_mean_size": null}, "B2GP-PLYP-D3(BJ) against ωB97M-V": {"on_each_member's_sign": {"agree": 4, "disagree": 0}, "on_each_pair's_order": {"agree": 0, "disagree": 0, "too_close_to_tell": 6}, "mean_difference": -0.08, "mean_absolute_difference_as_percent_of_the_mean_size": 15.6, "mean_absolute_difference_in_changes_between_members_as_percent_of_their_mean_size": null}, "CCSD(T) against ωB97M-V": {"on_each_member's_sign": {"agree": 4, "disagree": 0}, "on_each_pair's_order": {"agree": 0, "disagree": 0, "too_close_to_tell": 6}, "mean_difference": -0.0075, "mean_absolute_difference_as_percent_of_the_mean_size": 1.5, "mean_absolute_difference_in_changes_between_members_as_percent_of_their_mean_size": null}}}]}